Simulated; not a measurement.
{"formula": "LaPt2Ga2", "space_group": "I4/mmm", "property": "optical response and colour of a metal", "method": {"name": "r²SCAN", "program": "dft", "known_error": "In our tests on 21 metals, its reflectance near 633 nm missed the measured one by 4 percentage points in the median, but by 19 to 28 in copper, TiN and AuAl₂, and in an earlier test by 38 in VN."}, "notes": ["The spectrum is that of independent particles, without local fields or spin–orbit coupling. The free electrons' damping isn't calculated, but taken as 0.1 eV. The transitions between bands are smeared by 0.1 eV, and their lifetimes, which would smooth peaks and dips, are left out.", "A reflectance is a flat surface's at normal incidence, and the colour is that of its mirror reflection in daylight. They and ε are means over polarisations. The film is free-standing and has that mean ε, and the sunlight is AM1.5G. The sphere is far smaller than the wavelength, and a value for a range is a mean over photon energy. The dip is the lowest clear local minimum from 390 to 750 nm, and its place is only rough.", "r²SCAN misplaces the f levels of La, so the transitions from or to them are unreliable.", "The lowest plasmon is taken as the first energy at which ε₁ rises through zero with an ε₂ under 2, or under 5 if that zero is sharp. The strongest peak of energy loss can lie far higher. Over 8 eV ε₁ often grazes zero, so the plasmon can be many eV wide, and another zero could have counted. Its energy hasn't been tested against measurement."], "caution": "The crystal's structure or ground state is in some doubt; see the notes after the results.", "values": {"unscreened_plasma_energy_of_free_electrons_eV": 5.67, "least_unscreened_plasma_energy_over_polarisations_eV": 3.81, "polarisation_of_plasmon_and_onset": "across c", "lowest_plasmon_eV": 13.42, "interband_onset_eV": null, "reflectance_percent": {"450 nm": 42, "550 nm": 51, "633 nm": 56, "650 nm": 58}, "permittivity_at_633_nm": {"ε1": -5.5, "ε2": 12}, "dip_in_reflectance": {"wavelength_nm": 480, "reflectance_percent": 39}, "interband_ε2": {"0.5 eV": 57, "0.75 eV": 34, "1 eV": 25, "1.25 eV": 22, "1.5 eV": 19, "2 eV": 12, "3 eV": 13, "5 eV": 7.1}, "plasmonic_quality_−ε1/ε2_at_633_nm": 0.46, "colour_CIELAB": {"L*": 76, "a*": 5, "b*": 10, "C*": 11}, "sunlight_absorbed_by_an_opaque_piece_percent": 36, "daylight_through_a_10_nm_film_percent": 39, "width_of_hyperbolic_range_eV": 0.0, "absorption_of_a_small_sphere_in_water_um2_per_um3": {"400 to 700 nm": 21, "700 to 1350 nm": 5.6}, "mean_interband_ε2_from_800_to_2500_nm": 29}, "structure": {"cell": {"a": 4.287, "c": 10.796}, "sites": [["La", "2a", 0, 0, 0], ["Pt", "4e", 0, 0, 0.3752], ["Ga", "4d", 0, 0.5, 0.25]], "relaxed_in": "r²SCAN", "starting_structure": "a calculated one from the Alexandria database"}, "ground_state": {"method": "r²SCAN", "program": "dft", "energy_above_hull_meV_per_atom": 29, "magnetic_order": "none"}, "notes_on_the_results": {"notes": ["The free electrons' plasma energy is 5.67 eV (6.4 across c and 3.8 along c). The plasmon is given for light polarised across c, where the crystal conducts best. That polarisation's ε₁ first rises through zero at 2.44 eV, but with an ε₂ of 8.1 that is too damped to count as a plasmon. The lowest zero that is sharp, or has little loss, is the plasmon at 13.42 eV.", "Up to 8 eV, the mean ε₂ of the transitions between bands has a local peak of 13 at 3.0 eV. For light polarised across c, the ε₂ of the transitions between bands is already over 1 at 0.3 eV, the lowest energy that is looked at, so no onset is given. A clear window, in which it stays under 1 just above the plasmon, is looked for only where the plasmon lies under 5 eV.", "At 633 nm, by axis, ε is −3.9 + 12i across c and −8.8 + 12i along c. Depending on the polarisation, it reflects 53% across c and 64% along c, a contrast of 11 points.", "Between 0.5 and 5 eV, a small sphere of it in water absorbs with its most prominent peak at 2.37 eV, where its cross-section for each volume is 27 μm² per μm³ and ε is −1.3 + 8.4i for the polarisation that absorbs most. By 5 eV that cross-section has risen further, to 64. The sphere's plasmon needs ε₁ near −3.5 and a small ε₂.", "From 6.63 eV to 7.13 eV, ε₁ is negative for one polarisation and positive for another, and that is the widest of several such stretches. But to count as hyperbolic it has to be larger in size than ε₂ in both, and no such range is 0.05 eV wide. Within that stretch it comes nearest at 6.73 eV, where ε is −0.51 + 4.9i across c and 0.43 + 4.0i along c.", "The remaining notes are on the crystal's structure and ground state.", "The crystal lies 29 meV per atom above another structure of this formula, one built by analogy with a form of LaPd₂Ga₂, in space group P4/nmm."]}, "run_times": {"this_property": ["r²SCAN single point with independent-particle optics (5 atoms, 576 k-points, 91 bands, k·p interpolation between the k-points): 55 s on 4 vCPUs (AMD EPYC)."]}}